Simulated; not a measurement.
{"formula": "Ta5Nb3", "space_group": "P4/mmm", "property": "optical response and colour of a metal", "method": {"name": "r²SCAN", "program": "dft", "known_error": "In our tests on 21 metals, its reflectance near 633 nm missed the measured one by 4 percentage points in the median, but by 19 to 28 in copper, TiN and AuAl₂, and in an earlier test by 38 in VN."}, "notes": ["The spectrum is that of independent particles, without local fields or spin–orbit coupling. The free electrons' damping isn't calculated, but taken as 0.1 eV. The transitions between bands are smeared by 0.1 eV, and their lifetimes, which would smooth peaks and dips, are left out.", "A reflectance is a flat surface's at normal incidence, and the colour is that of its mirror reflection in daylight. They and ε are means over polarisations. The film is free-standing and has that mean ε, and the sunlight is AM1.5G. The sphere is far smaller than the wavelength, and a value for a range is a mean over photon energy. The dip is the lowest clear local minimum from 390 to 750 nm, and its place is only rough.", "The lowest plasmon is taken as the first energy at which ε₁ rises through zero with an ε₂ under 2, or under 5 if that zero is sharp. The strongest peak of energy loss can lie far higher. Over 8 eV ε₁ often grazes zero, so the plasmon can be many eV wide, and another zero could have counted. Its energy hasn't been tested against measurement."], "structure": {"cell": {"a": 3.302, "c": 13.238}, "sites": [["Ta", "1a", 0, 0, 0], ["Ta", "2g", 0, 0, 0.2492], ["Ta", "2h", 0.5, 0.5, 0.3758], ["Nb", "1b", 0, 0, 0.5], ["Nb", "2h", 0.5, 0.5, 0.1251]], "relaxed_in": "r²SCAN", "starting_structure": "a calculated one from the Alexandria database"}, "values": {"unscreened_plasma_energy_of_free_electrons_eV": 8.36, "least_unscreened_plasma_energy_over_polarisations_eV": 8.0, "polarisation_of_plasmon_and_onset": "none, as they are those of the mean ε", "lowest_plasmon_eV": 13.68, "interband_onset_eV": null, "reflectance_percent": {"450 nm": 47, "550 nm": 41, "633 nm": 48, "650 nm": 53}, "permittivity_at_633_nm": {"ε1": -2.9, "ε2": 9.0}, "dip_in_reflectance": {"wavelength_nm": 570, "reflectance_percent": 41}, "interband_ε2": {"0.5 eV": 14, "0.75 eV": 6.6, "1 eV": 6.9, "1.25 eV": 8.3, "1.5 eV": 8.4, "2 eV": 8.4, "3 eV": 18, "5 eV": 20}, "plasmonic_quality_−ε1/ε2_at_633_nm": 0.32, "colour_CIELAB": {"L*": 71, "a*": 5, "b*": -4, "C*": 7}, "sunlight_absorbed_by_an_opaque_piece_percent": 32, "daylight_through_a_10_nm_film_percent": 36, "width_of_hyperbolic_range_eV": 0.0, "absorption_of_a_small_sphere_in_water_um2_per_um3": {"400 to 700 nm": 17, "700 to 1350 nm": 4.1}, "mean_interband_ε2_from_800_to_2500_nm": 8.0}, "ground_state": {"method": "r²SCAN", "program": "dft", "energy_above_hull_meV_per_atom": 9, "magnetic_order": "none"}, "notes_on_the_results": {"notes": ["The DFT code found the electrons' ground state again for the spectrum, with its own PAW datasets, at the structure that an earlier build had relaxed. The spectrum's ε₁ includes, at each photon energy, the part from the empty bands above those that are summed, and from the atoms' cores where their datasets allow that.", "The free electrons' plasma energy is 8.36 eV (8.5 across c and 8.0 along c). The mean ε₁ first rises through zero at 2.07 eV, but with an ε₂ of 9.9 that is too damped to count as a plasmon. The lowest zero that is sharp, or has little loss, is the plasmon at 13.68 eV.", "Up to 8 eV, the mean ε₂ of the transitions between bands has local peaks of 18 at 3.1 eV and 21 at 5.3 eV. It is already over 1 at 0.3 eV, the lowest energy that is looked at, so no onset is given. A clear window, in which it stays under 1 just above the plasmon, is looked for only where the plasmon lies under 5 eV.", "Between 0.5 and 5 eV, a small sphere of it in water absorbs with its most prominent peak at 1.93 eV, where its cross-section for each volume is 23 μm² per μm³ and ε is −3.7 + 8.8i. The sphere's plasmon needs ε₁ near −3.5 and a small ε₂.", "From 3.42 eV to 3.62 eV, ε₁ is negative for one polarisation and positive for another, and that is the widest of several such stretches. But to count as hyperbolic it has to be larger in size than ε₂ in both, and no such range is 0.05 eV wide. Within that stretch it comes nearest at 3.48 eV, where ε is −0.24 + 16i across c and 0.22 + 16i along c."]}, "run_times": {"this_property": ["r²SCAN single point with independent-particle optics (8 atoms, 392 k-points, 87 empty bands, k·p interpolation between the k-points): 68 s on 16 vCPUs (Intel Xeon)."]}}